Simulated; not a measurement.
{"formula": "Sc3Zn7Ga2", "space_group": "R-3m", "property": "relaxed structure and formation energy", "method": {"name": "r²SCAN", "program": "dft", "known_error": "On alloys and other crystals with few anions or none in our tests, it missed measured formation enthalpies by 0.05 eV per atom and volumes by 1.5% on average. Its competing phases and elements may have used any of our builds. Put on one zero, their energies agreed within 0.13 meV per atom in nine of ten, but about one magnetic run in fifty ended in another state."}, "notes": ["A learned potential took the relaxation's first steps, and DFT finished it. No distortion of lower symmetry was looked for, except any that an order of spins or orbitals brings, so the crystal may be unstable against one.", "The hull is built from a list of measured and predicted phases of these elements, in the same method. Most of those were relaxed by a learned potential and then loosely by DFT, which in a few left the potential's cell as it was.", "In our tests the cohesive energies of 22 transition metals missed by 0.4 eV per atom on average, and a compound carries its elements' errors in proportion.", "The states at the Fermi level are averaged over about 0.1 eV.", "A label such as Sc1 counts that element's sites, in the structure's order.", "The formation energy is relative to hcp Sc (ferromagnetic in r²SCAN, unlike the real metal; the moments lower that metal by about 40 meV per Sc atom), hcp Zn and α-Ga.", "Our list of phases has no other structure of this formula, so none was compared."], "caution": "Some of these results are doubtful; see the notes after them.", "structure": {"cell": {"a": 5.235, "c": 24.862}, "sites": [["Sc", "3a", 0, 0, 0], ["Sc", "6c", 0, 0, 0.1422], ["Zn", "3b", 0, 0, 0.5], ["Zn", "18h", 0.1631, 0.8369, 0.2484], ["Ga", "6c", 0, 0, 0.3349]], "relaxed_in": "r²SCAN", "before_relaxation": {"source": "a calculated one from the Alexandria database", "space_group": "R-3m", "cell": {"a": 5.291, "c": 25.187}, "sites": [["Sc", "3a", 0, 0, 0], ["Sc", "6c", 0, 0, 0.1424], ["Zn", "3b", 0, 0, 0.5], ["Zn", "18h", 0.1629, 0.8371, 0.2478], ["Ga", "6c", 0, 0, 0.3349]]}}, "values": {"formation_energy_eV_per_atom": -0.331, "energy_above_hull_meV_per_atom": 117, "cohesive_energy_eV_per_atom": 2.67, "band_gap_eV": 0.0, "states_at_fermi_level_per_eV_per_atom": 0.6, "unenhanced_sommerfeld_coefficient_mJ_per_K2_per_mol_of_atoms": 1.42, "density_g_per_cm3": 6.18, "volume_Å3_per_atom": 16.39, "magnetic_order": "antiferromagnetic", "kind_of_order_is_decided_in_this_method": false, "net_moment_μB_per_formula_unit": 0.0, "dimensions_of_bonding": 3, "is_polar": false, "nearest_neighbours_Å": {"Zn–Zn": 2.55, "Zn–Ga": 2.59, "Sc–Zn": 2.98, "Sc–Ga": 3.02}, "neighbours": {"Sc1": "6 Ga at 3.02 Å, 12 Zn at 3.36 Å and 2 Sc at 3.54 Å", "Sc2": "12 Zn (6 at 2.98, 3 at 3.03 and 3 at 3.08 Å) and 4 Sc (3 at 3.26 and 1 at 3.54 Å)", "Zn1": "6 Zn at 2.55 Å and 6 Sc at 3.08 Å [icosahedron]", "Zn2": "5 Zn (1 at 2.55, 2 at 2.56 and 2 at 2.67 Å), 2 Ga at 2.59 and 2.61 Å and 5 Sc (2 at 2.98, 1 at 3.03 and 2 at 3.36 Å) [icosahedron]", "Ga": "6 Zn (3 at 2.59 and 3 at 2.61 Å), 3 Sc at 3.02 Å and 3 Ga at 3.02 Å"}, "lowest_mixture_of_other_formulas": [{"formula": "ScZnGa", "space_group": "P6_3mc", "share_of_atoms": 0.5, "formation_energy_eV_per_atom": -0.617, "structure_is_from": "our own calculations"}, {"formula": "Sc3Zn17", "space_group": "Im-3", "share_of_atoms": 0.417, "formation_energy_eV_per_atom": -0.263, "structure_is_from": "the Materials Project"}, {"formula": "ScZn3", "space_group": "Pnma", "share_of_atoms": 0.083, "formation_energy_eV_per_atom": -0.359, "structure_is_by_analogy": true}], "energy_above_that_mixture_meV_per_atom": 117}, "notes_on_the_results": {"notes": ["The magnetic order is undecided, since the lowest states are too close to rank with confidence. DFT often gives a metal weak moments that the real one lacks, so this one's may not be real."]}, "run_times": {"relaxation_and_ground_state": ["The learned potential PET-MAD, first guess at the structure, which DFT may not use (12 atoms): 8 s on 4 vCPUs (AMD EPYC).", "r²SCAN single point, 6 runs (12 atoms): from 15 s (196 k-points, light settings) to 63 s (196 k-points, spin-polarised, light settings) on 4 vCPUs (Intel Xeon), summing to 3.5 min.", "r²SCAN single point, 10 runs (spin-polarised): from 14 s (24 atoms, 98 k-points, light settings) to 76 s (24 atoms, 256 k-points) on 16 vCPUs, summing to 6.1 min.", "r²SCAN relaxation, 2 runs (spin-polarised): 26 s (12 atoms, 196 k-points, 5 steps) and 3.5 min (24 atoms, 256 k-points, 4 steps) on 16 vCPUs (Intel Xeon).", "r²SCAN single point with band energies (24 atoms, 256 k-points, bands at 193 k-points, spin-polarised): 2.3 min on 16 vCPUs (Intel Xeon).", "Together these used 3.5 vCPU-hours."]}}